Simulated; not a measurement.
{"formula": "BaYAgSe3", "space_group": "Cmcm", "property": "point defect", "of": {"defect": "Tb on Y's site"}, "method": {"name": "r²SCAN+rVV10 supercell at one k-point, searched from several starting structures in PBEsol, corrected for its size, and set against HSE06's band edges, with the 4f electrons of Tb held in the core, as many as Tb³⁺ has", "program": "VASP 6.6.1, with our DFT code for the band edges and the permittivity, and pydefect 0.10.1 for the correction", "known_error": "This sort of defect wasn't checked systematically, but donors' levels deeper than 0.1 eV were 0.4 eV from measured ones on average, and anion vacancies' 0.6 eV; any level at which the 4f shell of Tb gains or loses an electron is missing, and so is any charge that needs one; formation energies were 0.5 eV off for Schottky and Frenkel pairs, nearly all in halides, and a like calculation of neutral oxygen vacancies was 0.8 eV off."}, "notes": ["Charges from +2 to −2 were calculated, in a supercell of 48 atoms whose images lie 9.5 Å apart. There, at one mean-value k-point, away from Γ, VASP relaxed 13 defect structures with PBEsol, and then, with r²SCAN+rVV10, the best at each charge that the defect held. A relaxation stops, often at its first step in the second functional, once it is predicted to gain under 4 meV more in the first or 8 meV in the second, and that gain is counted. One that runs out of steps may have up to 50 meV left. The size correction (after Kumagai and Oba) uses a static permittivity of 12.8 to 16.5 by axis.", "The 4f electrons of Tb are held in the core, so any band edge, level or trapping that they would bring is left out.", "An electron that might trap itself beside it wasn't sought. Only the nearest neighbours are listed, so longer bonds may be left out.", "The remaining notes are on the crystal's structure and ground state.", "r²SCAN+rVV10 puts Cu's and Ag's filled d levels too high, so such a compound's gap is typically 0.6 to 1.1 eV too narrow, and can close."], "structure": {"cell": {"a": 4.253, "b": 14.098, "c": 10.678}, "sites": [["Ag", "4c", 0, 0.4682, 0.25], ["Ba", "4c", 0, 0.7503, 0.25], ["Y", "4a", 0, 0, 0], ["Se", "4c", 0, 0.0787, 0.25], ["Se", "8f", 0, 0.3629, 0.0494]], "relaxed_in": "r²SCAN+rVV10", "starting_structure": "a measured one from the Crystallography Open Database"}, "values": {"host_band_gap_eV": 2.07, "stable_charges": [0], "transition_levels": [], "formation_energy_with_fermi_level_at_valence_band_top_eV": {"0": 0.05}, "formation_energy_with_fermi_level_in_mid_gap_eV": 0.05, "growth_for_these_energies": {"favours_the_defect": "most", "chemical_potentials_from_elements_at_0_K_eV": {"Tb": -5.63, "Y": -5.59}, "in_equilibrium_with": ["solid BaTbAgSe₃ (structure by analogy)"]}}, "ground_state": {"method": "r²SCAN+rVV10", "program": "our DFT code", "energy_above_hull_meV_per_atom": 0, "magnetic_order": "none"}, "notes_on_the_results": {"notes": ["Aligned by the mean electrostatic potential, HSE06's valence-band top lies 0.32 eV below r²SCAN+rVV10's, and its conduction-band bottom 0.15 eV above r²SCAN+rVV10's, whose gap is 1.60 eV with the supercell's settings. Unless it is said below, a deep level stays put while those edges move, so its depth changes by that edge's shift.", "The defect is neutral at every Fermi level, with no level in the gap.", "At a charge of 0, it has 6 Se at 2.89 to 2.93 Å and 4 Ag at 3.44 Å, where Y had 6 Se at 2.89 to 2.92 Å and 4 Ag at 3.44 Å."]}, "run_times": {"this_property": ["Our DFT code, r²SCAN single point, 2 runs (12 atoms): 15 s (48 k-points) and 25 s (144 k-points) on 4 vCPUs (AMD EPYC).", "Our DFT code, r²SCAN single point with band energies (12 atoms, 48 k-points, bands at 52 k-points): 10 s on 16 vCPUs (AMD EPYC).", "Our DFT code, r²SCAN single point with band energies, 2 runs (12 atoms): 11 s (48 k-points, bands at 8 k-points) and 13 s (81 k-points, bands at 4 k-points) on 4 vCPUs (AMD EPYC).", "Our DFT code, HSE06 single point (12 atoms, 48 k-points): 1.8 min on 16 vCPUs (AMD EPYC).", "Our DFT code, r²SCAN DFPT Γ-point phonons, permittivity and Born charges with their ground state (12 atoms, 81 k-points, further k-points of its own for the field's response): 76 s on 16 vCPUs (AMD EPYC).", "pydefect, finite-size charge corrections, 14 runs: 1 to 3 s each on 4 vCPUs, summing to 34 s.", "Its runs, timed or not, include those on the perfect crystal, and any on an element, but not those behind its hull of competing phases."]}}